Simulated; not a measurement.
{"formula": "Ba3LaPt2O9", "space_group": "C2/c", "property": "surface energy and work function", "of": {"face": "(1 1 0)", "termination": "BaO (out of BaPtO), with Ba (out of BaPt) at 0.18 Å, O at 0.50 Å, 2 O at 1.05 Å, Pt (out of BaPt) at 1.68 Å, Pt (out of BaPtO) at 1.95 Å and 2 O at 2.37 Å beneath it as cut"}, "method": {"name": "r²SCAN on a slab", "program": "dft", "known_error": "In our r²SCAN tests on four faces of Fe and Ni, work functions were 0.25 to 1.0 eV too low, and Fe's mean surface energy matched measurement; other magnets' are untested."}, "notes": ["The slab was started in the crystal's magnetic order, and no other was tried at the face.", "The surface stress is rough: in our test on one face of a metal, it went from 0.8 to 1.9 N/m with the mesh and the thickness.", "The cut isn't flat, but goes round some atoms.", "The slab is bare and stoichiometric. A learned potential (PET-OMat) chose its cut and starting positions, from which r²SCAN relaxed it, with its middle held. A reconstruction may have been missed, and no other thickness was tried.", "The values leave out spin–orbit coupling.", "The remaining notes are on the crystal's structure and ground state.", "Without a U, r²SCAN can turn an insulating oxide or halide with moments into a metal.", "r²SCAN can give a metal moments that are too large, or that the real one lacks, and can choose the wrong order."], "caution": "The crystal's structure or ground state is in some doubt; see the notes after the results.", "structure": {"cell": {"a": 5.999, "b": 10.293, "c": 15.336, "beta": 93.41}, "sites": [["Ba", "4e", 0, 0.0101, 0.25], ["Ba", "8f", 0.0137, 0.3343, 0.5957], ["La", "4a", 0, 0, 0], ["Pt", "8f", 0.0266, 0.3357, 0.1618], ["O", "4e", 0, 0.4858, 0.25], ["O", "8f", 0.0496, 0.177, 0.0919], ["O", "8f", 0.1802, 0.4091, 0.4299], ["O", "8f", 0.2183, 0.2634, 0.2656], ["O", "8f", 0.2176, 0.0895, 0.8948]], "relaxed_in": "r²SCAN", "starting_structure": "a guess, made by putting other elements into another crystal's structure, and relaxing or resizing it with learned potentials", "slab": {"atoms": 60, "thickness_A": 10.4, "surface_cell": {"a": 5.96, "b": 15.34, "gamma": 91.7}}}, "values": {"surface_energy_J_per_m2": 1.15, "work_function_eV": 3.12, "tensile_surface_stress_averaged_over_directions_N_per_m": 0.9, "outer_atoms_move_out_from_slab_middle_A": {"Ba": -0.28, "O": -0.04}}, "ground_state": {"method": "r²SCAN", "program": "dft", "energy_above_hull_meV_per_atom": 1, "magnetic_order": "ferromagnetic", "kind_of_order_is_decided_in_this_method": false}, "notes_on_the_results": {"notes": ["The cut breaks 26.3 Ba–O (2.71 to 3.30 Å) and 4.4 La–O (2.33 to 2.34 Å) bonds per nm², besides 2.2 Ba–O (3.39 Å) contacts, for the two new faces together.", "The remaining notes are on the crystal's structure and ground state.", "The magnetic order is undecided, since a rougher run with opposed spins, which are slight within the atomic spheres, ended near or below parallel spins and wasn't followed up.", "The ground state's Fermi level lies about 0.2 eV below a gap of about 2.5 eV, with 2 holes between them for every 30 atoms.", "Spin–orbit coupling takes the ground state's largest spin moment from 0.17 to 0.11 μB."]}, "run_times": {"this_property": ["The learned potential PET-OMat, first guess at the structure, which DFT may not use (30 atoms): 13 s on 4 vCPUs (AMD EPYC).", "The learned potential PET-OMat, screening and relaxations of candidate slabs, 6 runs: from 11 s (at most 96 atoms) to 11 min (at most 96 atoms, 12 faces) on 16 vCPUs, summing to 20 min.", "r²SCAN relaxation in a fixed cell, 6 runs (spin-polarised, cell with vacuum): from 6.1 min (60 atoms, 28 k-points, 7 steps) to 10 min (120 atoms, 12 k-points, 7 steps) on 16 vCPUs (Intel Xeon), summing to 48 min.", "r²SCAN single point, 10 runs (spin-polarised): from 3.7 min (60 atoms, 300 k-points) to 19 min (60 atoms, 40 k-points, cell with vacuum) on 16 vCPUs, summing to 90 min.", "r²SCAN single point with band energies (120 atoms, 24 k-points, bands at 12 k-points, spin-polarised, cell with vacuum): 15 min on 16 vCPUs (Intel Xeon).", "Together these used 46 vCPU-hours.", "These runs were for 6 cuts of its faces together."]}}